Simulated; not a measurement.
{"subject": "Diffusion of one Mo adatom on W(110) with Sb in a quarter of its top layer", "series": ["Adatoms on W(110) with Sb in a quarter of its top layer, in which the adatom changes", "Mo adatoms on W(110), with a solute in a quarter of its top layer, in which the solute changes"], "substrate": "The cell has W₆₀Sb₄ and one adatom, in 10.95 × 10.95 Å at 109°, and is 22.2 Å high. It was cut from the bcc crystal (a = 3.162 Å in r²SCAN+rVV10), with close-packed rows along x, and its lowest 32 atoms are held. The added element's arrangement is a chosen model, p(2×2), and wasn't compared with others, such as mixed, clustered or misfitted ones. The clean slab was relaxed in each semilocal method, also from one random shake, after which it distorted by up to 0.36 Å in r²SCAN+rVV10 (which lowers the cell by 0.14 eV). Each method keeps its own lowest structure, and the others' began from r²SCAN+rVV10's. The lowest site's slab was also relaxed without its adatom. That found nothing lower in r²SCAN+rVV10, PBEsol and RPBE. No other reconstruction was tried, whatever the real face does.", "method": {"r²SCAN+rVV10": "Plane-wave PAW in the DFT code, with a cutoff of 450 eV (the middle of a smooth one), 3 × 3 k-points centred on Γ, Gaussian smearing of 0.15 eV extrapolated to zero, and a dipole correction. Spin is collinear, with a free moment. Each site and saddle is converged to 0.03 eV/Å on DFT's own forces, and each saddle's DFT curvature along its path is negative or nearly zero, unless a doubt says otherwise. Forces had an SCF tolerance of 1e-6 eV an atom, which is looser than the default. Each energy had the default, and the program's search for lower electronic states.", "PBEsol": "Converged in the same way at its own lattice constant (-0.2%), with a cutoff of 420 eV. r²SCAN+rVV10's points didn't give its barriers, so it had a search of its own, from those paths.", "RPBE": "Converged in the same way at its own lattice constant (+1.1%), with a cutoff of 420 eV. r²SCAN+rVV10's points didn't give its barriers, so it had a search of its own, from those paths.", "search": "The learned potential PET-MAD-S v1.6.0 and then PET-OMAD-S v1.0.0, corrected to this case's 71 r²SCAN+rVV10 points, proposed the structures. From 15 unlike places it found 6 sites and traced 16 paths between sites, and 14 exchanges with one surface atom, of which DFT followed the lowest if it came within about 0.6 eV of the hops. Every energy here is DFT's, but which sites a saddle joins, and the stability of each point in other directions, rest on that corrected potential.", "left_out": "The energies have no zero-point or thermal part, and no spin–orbit coupling. The cell is neutral, and the surface has no defects but those named."}, "known_errors": ["No measurement on a strained, capped, alloyed or partly covered metal was compared. Against 87 measured barriers on flat faces, mostly of metals, r²SCAN+rVV10's median error is 26% (0.08 eV), more often too high than too low, which misses our mark of 20%. Between cases that share an adatom or a substrate and differ by over 0.1 eV, it has the right order in 169 of 186 pairs, with a mean error of 47% of the mean difference. The measurements have errors too, and those of different laboratories sometimes differ severalfold. On the 67 that all three have, the median errors are 25% in r²SCAN+rVV10, 26% in PBEsol and 19% in RPBE.", "Against 26 measured adsorption energies of metal atoms, nearly all on metals, r²SCAN+rVV10's median error is 26% (0.53 eV; always guessing the measured median gives 15%), and it binds too strongly in 21. That misses our mark of 10%.", "A harder search from other starts, begun on another potential, was made for 24 random cases of this sort. It changed none of 31 barriers by over 0.03 eV, and 2 more had a value in only one of the searches. Rearranged structures are only met by chance, and it met one over 0.1 eV below the usual search's lowest in 1 of those cases. In one its lowest site was 1.6 eV (20%) higher.", "In 15 random cases on flat metals, two more layers with a finer k-mesh and more vacuum changed barriers by a mean of 0.01 eV (2% of their mean size) and at most 0.03 eV, and adsorption energies by a mean of 0.04 eV (1% or less of their mean size) and at most 0.14 eV. In 1 case the larger cell gave no barrier. In one more the two cells' lowest sites were unlike structures, 2.8 eV apart.", "In 11 random cases on flat metals, a wider cell changed barriers by a mean of 0.01 eV (3% of their mean size) and at most 0.07 eV, and adsorption energies by a mean of 0.04 eV (1% of their mean size) and at most 0.11 eV. In one more the two cells' lowest sites were unlike structures, 1.1 eV apart."], "meanings": "An adsorption energy is from the clean slab and the free atom, and is negative where the atom binds. A barrier for hopping is the highest saddle on the lowest route that was found from the adatom's lowest site to a copy of it, less that site's energy. A structure counts as rearranged, and not as a site, if an atom of the slab has left its place, or if the adatom lies over 2 Å below where it would touch the slab from above (by covalent radii). In an exchange the adatom takes a surface atom's place, and that atom becomes the adatom. Its barrier also counts from the lowest site.", "doubts": ["Some of these results are doubtful; see the notes after them."], "energies_eV": {"barrier for hopping, in the easiest direction": {"r²SCAN+rVV10": 1.013, "PBEsol": 1.08, "RPBE": 0.908}, "barrier for exchange with a surface atom": {"r²SCAN+rVV10": 0.244}, "adsorption energy": {"r²SCAN+rVV10": -4.125, "PBEsol": -5.15, "RPBE": -4.006}, "energy after an exchange, from the adatom's lowest site": {"r²SCAN+rVV10": -3.108}, "adsorption energy in the rearranged structure": {"r²SCAN+rVV10": -7.233}}, "not_found": ["The barrier for exchange with a surface atom isn't given in PBEsol and RPBE. Its saddle lies 0.24 and 0.21 eV above the lowest site, but it begins at another site, and in PBEsol the lowest way to there that was traced takes about 0.50 eV."], "agreement_between_methods": ["The barrier for hopping spans 0.172 eV among these 3 methods, or 17% of their mean size.", "The adsorption energy spans 1.144 eV among these 3 methods, or 26% of their mean size.", "They agree on the sign of each energy that more than one of them gives."], "routes_in_r²SCAN+rVV10": {"barrier for hopping, in the easiest direction": "Routes of this height span the whole plane. On the corrected potential one of them has 6 moves, of 2.3, 0.1, 3.2, 3.2, 0.1 and 2.3 Å, and advances by (3.6, 5.2) Å. A move of under 0.3 Å is the surface's own rearrangement, such as a dimer's flip.", "barrier for exchange with a surface atom": "On the corrected potential the Sb atom that is pushed out ends 3.5 Å from where the adatom was."}, "sites_and_saddles_in_r²SCAN+rVV10": {"lowest site": {"nearest_neighbours_A": "1 W at 2.42, 2 W at 2.59, 1 Sb at 2.66", "height_over_the_clean_slab's_outermost_atom_A": 0.8, "most_displaced_atom_of_the_slab": "Sb, by 0.83 Å", "adatom's_Bader_charge_e": -0.06, "adatom's_Hirshfeld_moment_muB": 0.0, "change_in_the_work_function_eV": -0.33, "atoms_around_the_adatom_A": "Mo 0.00 0.00 0.00; W -0.90 -1.28 -1.84; W -1.18 1.54 -1.71; W 1.85 -0.59 -1.71; Sb 1.51 2.14 -0.45; W 0.16 0.22 -3.95; W -3.58 -1.23 -1.80; W 0.03 -3.79 -1.80"}, "saddle of the hop": {"energy_over_the_lowest_site_eV": 1.013, "nearest_neighbours_A": "1 W at 2.32, 1 Sb at 2.60, 1 W at 2.67", "height_over_the_clean_slab's_outermost_atom_A": 0.72, "most_displaced_atom_of_the_slab": "Sb, by 1.43 Å, with its neighbours 1 Mo at 2.60, 1 W at 2.67, 1 W at 2.85, 1 W at 2.97 Å", "adatom's_Bader_charge_e": 0.09, "adatom's_Hirshfeld_moment_muB": 0.85, "cell's_moment_muB": 0.73, "change_in_the_work_function_eV": -0.15, "adatom's_rough_share_of_the_motion_along_the_path": 0.89, "atoms_around_the_adatom_A": "Mo 0.00 0.00 0.00; W -1.46 -0.15 -1.80; Sb 2.54 0.53 0.10; W 0.61 2.05 -1.58; W -0.29 -2.58 -1.72; W -2.09 2.44 -1.72; W 2.42 -2.53 -1.74; W -0.27 1.19 -3.90; Sb -4.05 -0.32 -0.56; W 0.61 -1.35 -3.84"}, "saddle of the exchange": {"energy_over_the_lowest_site_eV": 0.244, "nearest_neighbours_A": "1 W at 2.46, 1 W at 2.52, 1 W at 2.53, 1 Sb at 2.66", "height_over_the_clean_slab's_outermost_atom_A": 0.58, "most_displaced_atom_of_the_slab": "Sb, by 1.15 Å, with its neighbours 1 Mo at 2.66, 1 W at 2.74, 1 W at 2.80, 1 W at 2.82 Å", "adatom's_Bader_charge_e": -0.08, "adatom's_Hirshfeld_moment_muB": 0.0, "change_in_the_work_function_eV": -0.2, "adatom's_rough_share_of_the_motion_along_the_path": 0.36, "atoms_around_the_adatom_A": "Mo 0.00 0.00 0.00; W 1.08 1.50 -1.61; W -1.71 1.02 -1.55; W 1.53 -1.30 -1.54; Sb -1.51 -2.18 -0.05; W -0.01 -0.05 -3.72"}, "end of the exchange": {"energy_over_the_lowest_site_eV": -3.108, "nearest_neighbours_A": "2 W at 2.67, 1 W at 2.69, 1 Sb at 2.70, 2 W at 2.71, 1 W at 2.76, 3 W at 3.11", "height_over_the_clean_slab's_outermost_atom_A": -0.95, "most_displaced_atom_of_the_slab": "Sb, by 1.97 Å, with its neighbours 1 Mo at 2.70, 1 W at 2.73, 2 W at 3.03 Å", "place": "in the place of the atom that it pushed out", "adatom's_Bader_charge_e": 0.17, "adatom's_Hirshfeld_moment_muB": 0.0, "change_in_the_work_function_eV": 0.2, "atoms_around_the_adatom_A": "Mo 0.00 0.00 0.00; W -0.92 2.51 -0.10; W 2.67 -0.03 -0.10; W 0.87 1.23 -2.24; Sb -0.98 -1.39 2.09; W -2.71 -0.08 -0.03; W 0.83 -2.58 -0.03; W -0.97 -1.37 -2.19; W 1.80 2.54 -0.08; W 1.74 -1.35 -2.20; W -1.85 1.19 -2.20; W -1.97 -2.78 -0.05"}, "other site 1": {"energy_over_the_lowest_site_eV": 0.042, "nearest_neighbours_A": "1 W at 2.46, 1 W at 2.47, 1 W at 2.66", "height_over_the_clean_slab's_outermost_atom_A": 0.86, "most_displaced_atom_of_the_slab": "Sb, by 0.84 Å", "adatom's_Bader_charge_e": -0.06, "adatom's_Hirshfeld_moment_muB": 0.0, "change_in_the_work_function_eV": -0.4, "atoms_around_the_adatom_A": "Mo 0.00 0.00 0.00; W 0.57 1.52 -1.86; W -1.24 -1.05 -1.85; W 1.54 -1.10 -1.87; Sb -2.22 1.54 -0.56; Sb 3.42 1.55 -1.41; Sb -0.32 -3.75 -1.41; W -0.35 0.24 -4.02"}, "other site 2": {"energy_over_the_lowest_site_eV": 0.042, "place": "0.3 Å from a threefold site", "nearest_neighbours_A": "1 W at 2.46, 1 W at 2.47, 1 W at 2.66", "height_over_the_clean_slab's_outermost_atom_A": 0.86, "most_displaced_atom_of_the_slab": "Sb, by 0.32 Å", "adatom's_Bader_charge_e": -0.06, "adatom's_Hirshfeld_moment_muB": 0.0, "change_in_the_work_function_eV": -0.4, "atoms_around_the_adatom_A": "Mo 0.00 0.00 0.00; W 1.24 1.04 -1.86; W -0.57 -1.52 -1.86; W -1.54 1.09 -1.87; Sb 2.20 -1.57 -0.55; Sb 0.32 3.74 -1.41; Sb -3.42 -1.55 -1.42; W 0.35 -0.25 -4.03"}}, "in_the_other_searches": {"PBEsol": {"lowest site": {"place": "0.3 Å from a threefold site", "nearest_neighbours_A": "2 W at 2.46, 1 W at 2.65", "size_of_the_adatom's_moment_muB": 0.0}, "saddle of the easiest hop": {"nearest_neighbours_A": "1 W at 2.30, 1 Sb at 2.57, 1 W at 2.67", "size_of_the_adatom's_moment_muB": 0.0}}, "RPBE": {"lowest site": {"nearest_neighbours_A": "2 W at 2.48, 1 W at 2.70", "size_of_the_adatom's_moment_muB": 0.0}, "saddle of the easiest hop": {"nearest_neighbours_A": "1 W at 2.34, 1 W at 2.63", "size_of_the_adatom's_moment_muB": 0.0}}}, "clean_surface": {"work_function_eV": {"r²SCAN+rVV10": 4.42, "PBEsol": 4.39, "RPBE": 4.19}}, "free_atom": {"moment_muB": {"r²SCAN+rVV10": 6.0, "PBEsol": 6.0, "RPBE": 6.0}}, "notes_on_the_results": {"doubts": ["The search met a structure in which the atom has gone beneath the surface, or displaced or reacted with its atoms, and which is 3.11 eV lower in r²SCAN+rVV10, 3.62 eV lower in PBEsol and 3.37 eV lower in RPBE. So any barriers are those of a metastable adatom. In r²SCAN+rVV10 that structure is the exchange's end.", "In r²SCAN+rVV10, PBEsol and RPBE a path between sites that is lower than the hop leads down into a rearranged structure, on the corrected potential. It wasn't counted as a hop, so the atom may well sink or react before it hops, and no rates are given.", "At the other site 1 an atom far from the adatom has moved by 0.6 Å, so its energy probably depends on the cell's size."]}, "run_times": ["r²SCAN+rVV10 relaxation of a bulk metal in the DFT code (1 atoms): 9 s on 8 vCPUs (AMD EPYC).", "r²SCAN+rVV10 relaxation of a clean slab (64 atoms): 463 s on 16 vCPUs (AMD EPYC).", "search for sites and paths on the learned potential PET-MAD-S v1.6.0 (65 atoms): 1,208 s on 8 vCPUs (AMD EPYC).", "r²SCAN+rVV10 single points that steer the search in the DFT code, 21 runs (65 atoms): 95 to 1,304 s each on 16 vCPUs (AMD EPYC, AMD EPYC 9755, Intel Xeon).", "search for sites and paths on the learned potential PET-OMAD-S v1.0.0, corrected to the DFT points so far, 41 runs (65 atoms): 274 to 3,877 s each on 16 vCPUs (AMD EPYC, Intel Xeon).", "r²SCAN+rVV10 points that settle a minimum, and its search for lower states, in the DFT code, 4 runs (65 atoms): 497 to 1,472 s each on 16 vCPUs (AMD EPYC, Intel Xeon, Intel Xeon 6975P-C).", "r²SCAN+rVV10 points that settle a saddle, and its search for lower states, in the DFT code, 3 runs (65 atoms): 631 to 1,570 s each on 16 vCPUs (AMD EPYC 9R45, Intel Xeon).", "r²SCAN+rVV10 single point of a clean slab, with the search for lower states, in the DFT code (64 atoms): 1,216 s on 16 vCPUs (AMD EPYC 9755).", "r²SCAN+rVV10 states of a free atom in the DFT code (1 atoms): 25 s on 8 vCPUs (AMD EPYC).", "r²SCAN+rVV10 single points for the adatom's vibrations in the DFT code, 2 runs (65 atoms): 496 to 980 s each on 16 vCPUs (Intel Xeon).", "PBEsol relaxation of a bulk metal in the DFT code (1 atoms): 8 s on 8 vCPUs (AMD EPYC).", "PBEsol relaxation of a clean slab, 2 runs (64 atoms): 60 to 318 s each on 16 vCPUs (AMD EPYC 9755, Intel Xeon).", "PBEsol single point of a clean slab, with the search for lower states, in the DFT code (64 atoms): 196 s on 16 vCPUs (AMD EPYC).", "PBEsol states of a free atom in the DFT code (1 atoms): 10 s on 8 vCPUs (AMD EPYC).", "PBEsol points that settle a minimum, and its search for lower states, in the DFT code, 7 runs (65 atoms): 240 to 927 s each on 16 vCPUs (AMD EPYC, AMD EPYC 9755, Intel Xeon, Intel Xeon Platinum 8488C).", "PBEsol points that settle a saddle, and its search for lower states, in the DFT code, 4 runs (65 atoms): 453 to 567 s each on 16 vCPUs (AMD EPYC, Intel Xeon, Intel Xeon 6975P-C).", "PBEsol single points that steer the search in the DFT code, 9 runs (65 atoms): 39 to 356 s each on 16 vCPUs (AMD EPYC, Intel Xeon, Intel Xeon 6975P-C).", "search for sites and paths on the learned potential PET-OMAD-S v1.0.0, corrected to the DFT points so far, 12 runs (65 atoms): 358 to 1,291 s each on 8 vCPUs (AMD EPYC, Intel Xeon).", "PBEsol points that settle a minimum, and its search for lower states, in the DFT code, 6 runs (65 atoms): 28 to 53 s each on one H100.", "PBEsol points that settle a saddle, and its search for lower states, in the DFT code, 5 runs (65 atoms): 36 to 57 s each on one H100.", "RPBE relaxation of a bulk metal in the DFT code (1 atoms): 7 s on 8 vCPUs (AMD EPYC).", "RPBE relaxation of a clean slab, 2 runs (64 atoms): 36 to 433 s each on 16 vCPUs (AMD EPYC, Intel Xeon).", "RPBE single point of a clean slab, with the search for lower states, in the DFT code (64 atoms): 235 s on 16 vCPUs (AMD EPYC).", "RPBE states of a free atom in the DFT code (1 atoms): 9 s on 8 vCPUs (AMD EPYC).", "RPBE points that settle a minimum, and its search for lower states, in the DFT code, 7 runs (65 atoms): 395 to 1,176 s each on 16 vCPUs (AMD EPYC, AMD EPYC 9755, Intel Xeon).", "RPBE points that settle a saddle, and its search for lower states, in the DFT code, 11 runs (65 atoms): 405 to 1,916 s each on 16 vCPUs (AMD EPYC, AMD EPYC 9755, Intel Xeon, Intel Xeon 6975P-C).", "RPBE single points that steer the search in the DFT code, 22 runs (65 atoms): 95 to 461 s each on 16 vCPUs (AMD EPYC, AMD EPYC 9755, AMD EPYC 9R45, Intel Xeon, Intel Xeon 6975P-C, Intel Xeon Platinum 8488C).", "RPBE points that settle a minimum, and its search for lower states, in the DFT code, 6 runs (65 atoms): 32 to 68 s each on one H100.", "RPBE points that settle a saddle, and its search for lower states, in the DFT code, 8 runs (65 atoms): 41 to 74 s each on one H100.", "RPBE single points that steer the search in the DFT code, 23 runs (65 atoms): 10 to 31 s each on one H100.", "r²SCAN+rVV10 points that settle a saddle, and its search for lower states, in the DFT code (65 atoms): 58 s on one H100.", "r²SCAN+rVV10 single points for the adatom's vibrations in the DFT code (65 atoms): 39 s on one H100.", "PBEsol single points that steer the search in the DFT code, 7 runs (65 atoms): 12 to 20 s each on one H100.", "r²SCAN+rVV10 relaxation of a clean slab (64 atoms): 14 s on one H100.", "r²SCAN+rVV10 single point of a clean slab, with the search for lower states, in the DFT code (64 atoms): 34 s on one H100.", "PBEsol relaxation of a clean slab (64 atoms): 10 s on one H100.", "PBEsol single point of a clean slab, with the search for lower states, in the DFT code (64 atoms): 26 s on one H100.", "RPBE relaxation of a clean slab (64 atoms): 11 s on one H100.", "RPBE single point of a clean slab, with the search for lower states, in the DFT code (64 atoms): 29 s on one H100."]}